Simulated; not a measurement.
{"formula": "C13H13BrCuN2O2", "space_group": "P-1", "property": "band gap", "method": {"name": "HSE06, without phonons or spin–orbit coupling", "program": "dft", "known_error": "In our tests on nine magnetic oxides of copper, HSE06's gap was always wider than the measured one, by 1.4 eV on average."}, "notes": ["Coordinates of k are in the reciprocal axes of the conventional cell.", "The remaining notes are on the crystal's structure and ground state.", "r²SCAN binds monovalent Cu in oxides too weakly against divalent Cu and the metal, by about 0.1 eV for each Cu atom in our test against measurement. So it makes Cu₂O unstable against CuO and Cu, though the real one is stable. r²SCAN binds monovalent Cu in halides too weakly against divalent Cu and the metal, by 0.3 to 0.5 eV for each Cu atom in our tests against measurement. So it makes the real CuCl, CuBr and CuI unstable, and halides with less Cu too stable.", "r²SCAN+rVV10 can choose the wrong magnetic order, or give one to a crystal that really has none."], "caution": "The crystal's structure or ground state is in some doubt; see the notes after the results.", "values": {"band_gap_eV": 2.35, "gap_type": "indirect, but nearly direct", "valence_top_at": "Γ", "conduction_bottom_at": "zone-boundary point k = (0.5, 0, 0)", "least_direct_gap_eV": 2.38, "least_direct_gap_at": "zone-boundary point k = (0.5, 0, −0.5)", "sizes_of_the_largest_moments_within_atomic_spheres_μB": {"Cu": 0.69}}, "structure": {"cell": {"a": 6.714, "b": 9.133, "c": 10.5, "alpha": 100.1, "beta": 99.51, "gamma": 91.31}, "sites": [["N", "2i", 0.1586, 0.349, 0.2332], ["N", "2i", 0.2253, 0.429, 0.0203], ["H", "2i", 0.0761, 0.1461, 0.4565], ["H", "2i", 0.1117, 0.4074, 0.4233], ["H", "2i", 0.1114, 0.9375, 0.2715], ["H", "2i", 0.1729, 0.0031, 0.06], ["H", "2i", 0.2286, 0.2065, 0.9261], ["H", "2i", 0.2351, -0.0052, 0.6228], ["H", "2i", 0.2854, 0.3311, 0.7667], ["H", "2i", 0.3509, 0.8797, 0.9259], ["H", "2i", 0.368, 0.5031, 0.6206], ["H", "2i", 0.3838, 0.1551, 0.6122], ["H", "2i", 0.3954, 0.7747, 0.702], ["H", "2i", 0.4955, -0.0182, 0.6148], ["H", "2i", 0.4557, 0.8506, 0.1772], ["Cu", "2i", 0.2106, 0.5507, 0.1892], ["C", "2i", 0.1047, 0.1675, 0.3628], ["C", "2i", 0.124, 0.3145, 0.3455], ["C", "2i", 0.1218, 0.0531, 0.26], ["C", "2i", 0.1562, 0.0891, 0.1421], ["C", "2i", 0.1724, 0.2379, 0.131], ["C", "2i", 0.2099, 0.2867, 0.0129], ["C", "2i", 0.2668, 0.5098, 0.9273], ["C", "2i", 0.2843, 0.6657, 0.9764], ["C", "2i", 0.2981, 0.4507, 0.8004], ["C", "2i", 0.3327, 0.7602, 0.8923], ["C", "2i", 0.3442, 0.5464, 0.7195], ["C", "2i", 0.3593, 0.7004, 0.7659], ["C", "2i", 0.383, 0.0535, 0.6543], ["O", "2i", 0.2565, 0.7158, 0.0976], ["O", "2i", 0.4205, 0.085, 0.7936], ["Br", "2i", 0.206, 0.6986, 0.3948]], "relaxed_in": "r²SCAN+rVV10", "starting_structure": "a measured one from the Crystallography Open Database"}, "ground_state": {"method": "r²SCAN+rVV10", "program": "dft", "energy_above_hull_meV_per_atom": 227, "band_gap_eV": 1.42, "magnetic_order": "antiferromagnetic", "kind_of_order_is_decided_in_this_method": false}, "notes_on_the_results": {"notes": ["The remaining notes are on the crystal's structure and ground state.", "Its volume ends 6% smaller than in the measured structure from which it began. The calculation leaves out thermal and zero-point expansion.", "The magnetic order is undecided, since the lowest states are too close to rank with confidence."]}, "run_times": {"this_property": ["HSE06 single point with band energies (64 atoms, 12 k-points, bands at 7 k-points, spin-polarised): 2.5 min on 32 vCPUs (Intel Xeon)."]}}